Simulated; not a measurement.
{"material": "Pm-3m NbRh₃(111) on R-3m PtCoO₂(0001)", "family": "joints between two conductors", "design": {"substrate": "PtCoO2", "film": "NbRh3", "fit": 1}, "method": "One abrupt interface between two stoichiometric slabs in vacuum, at 0 K, with the film strained to the substrate. Indices are on the axes of each space group's standard setting. Each crystal was relaxed beforehand in r²SCAN+rVV10 in VASP. The learned potential PET-MAD ranked its faces and endings, and with D3 chose the arrangement, and but for magnetic metals and some other magnets set the film's thinning and inner displacements and each slab's far face, which DFT holds as they are. r²SCAN+rVV10 in our DFT code (PAW, 480 eV, dipole correction) relaxed up to 6 Å on each side of the interface, and the same atoms of each slab alone, for up to three pairs of endings. The values are those of the pair with the highest work of separation less the cost of its two cuts, which is the potential's less what the bare slabs gain in DFT.", "check_against_measurements": {"summary": "The works were compared with published values for 30 pairs. The 6 pairs of solid elements, whose values rest on estimated surface energies, were 0.27 J/m² off (root mean square), but the 24 of a metal on a carbide, nitride or boride, mostly measured as liquid drops and then raised by 28% (the median by which the solid metals' calculated surface energies exceed their liquids' measured surface tensions), were 1.3 J/m² too high on average, and their differences hardly beat predicting none (1.15 against 1.26 J/m²). The work functions of 41 faces, nearly all of elements, were 0.31 eV off, and 0.11 eV too low on average. Works between other compounds, and the distance, are unchecked. About a fifth of the library was added after this comparison: most of its magnets, ordered alloys and semimetals, every crystal of over 24 atoms, and those with Pr, Nd or a noble gas.", "properties": {"work of separation": {"bar": "missed, with an error in a change of 1.18 J/m², against a bar of 0.45 and 1.44 for predicting no change", "least_change_taken_as_resolved": "1.45 J/m²"}, "contact potential": {"bar": "missed, with an error in a change of 0.41 eV, against a bar of 0.30 and 0.82 for predicting no change", "least_change_taken_as_resolved": "0.45 eV"}}}, "warnings": ["Nothing tests how far the two crystals would react in time, or whether this interface could be grown. Other faces, endings or oxygen contents can give very different values."], "substrate": {"formula": "PtCoO2", "space_group": "R-3m", "lattice_lengths_A": [2.815, 2.815, 17.819], "face": "(0001)", "cells_in_the_ending": 1, "outer_planes_before_relaxing": "Pt, O at 2.0 Å, Co at 3.0 Å", "on_the_relaxed_bare_face": "each element's outermost atom lies at a depth of 0.0 Å for Pt, 2.0 Å for O and 3.0 Å for Co", "bare_work_function_eV": 5.27}, "film": {"formula": "NbRh3", "space_group": "Pm-3m", "lattice_lengths_A": [3.86, 3.86, 3.86], "face": "(111)", "cells_in_the_ending": 1, "outer_planes_before_relaxing": "NbRh₃, NbRh₃ at 2.2 Å", "on_the_relaxed_bare_face": "each element's outermost atom lies at a depth of 0.0 Å for Rh and 0.1 Å for Nb", "note": "The lattice lengths are the unstrained crystal's, and the bare levels the strained film's.", "bare_work_function_eV": 4.87}, "fit": "1 cell of NbRh₃(111) on 4 of PtCoO₂(0001), with [01-1] along [1-210], in 27.5 Å² and 56 atoms; the film is strained by +3.2% and +3.2% in the plane and −1.8% along its normal", "values": {"work_of_separation_J_per_m2": 6.36, "shortest_distance_across_A": 2.71, "contact_potential_eV": -0.4}, "standard_errors": {}, "definitions": {"work_of_separation_J_per_m2": "The energy to part the interface into two relaxed slabs, with the film still strained.", "shortest_distance_across_A": "The shortest distance between an atom of the substrate and one of the film.", "contact_potential_eV": "The film's work function less the substrate's, on the bare faces that join."}, "search": ["the learned potential PET-MAD, with D3's dispersion, relaxed 32 placings of 2 pairs of endings, and has a work of separation of 6.35 J/m² for this one", "PtCoO₂ ends, before relaxing and in one cell of its face, in Pt, O at 2.0 Å, Co at 3.0 Å", "NbRh₃ ends, before relaxing and in one cell of its face, in NbRh₃, NbRh₃ at 2.2 Å"], "other_endings": [], "bonding": "shortest distance across 2.71 Å (Rh–Pt, the film's atom first); contacts within 1.17 times their covalent radii and 0.7 Å of both atoms' shortest: Rh–Pt 32.8 per nm² at 2.71–2.80 Å, Nb–Pt 10.9 per nm² at 2.72–2.73 Å", "structure": {"cell_A": [[5.631, 0.0, 0.0], [-2.815, 4.876, 0.0], [0.0, 0.0, 36.0]], "symbols": "O Co O Pt O Co O Pt O Co O Pt O Co O Pt O Co O Pt O Co O Pt O Co O Pt O Co O Pt Nb Rh Rh Rh Nb Rh Rh Rh Nb Rh Rh Rh Nb Rh Rh Rh Nb Rh Rh Rh Nb Rh Rh Rh", "substrate_atoms": 32, "positions_from_the_learned_potential_A": [[1.41, 0.81, 6.55], [0.0, 1.62, 7.42], [-1.41, 2.44, 8.42], [4.22, 2.44, 10.39], [-1.41, 2.44, 12.39], [1.41, 0.82, 13.36], [-0.01, 1.62, 14.31], [0.02, 1.64, 16.43], [0.0, 3.25, 6.55], [-1.41, 4.06, 7.42], [-2.81, 4.87, 8.42], [2.82, 4.88, 10.39], [-0.0, 0.0, 12.39], [-0.0, 3.25, 13.36], [-1.41, 4.07, 14.3], [-1.41, 4.07, 16.36], [4.23, 0.81, 6.55], [2.82, 1.62, 7.42], [1.41, 2.44, 8.42], [1.41, 2.44, 10.39], [1.41, 2.44, 12.39], [4.22, 0.81, 13.35], [2.82, 1.62, 14.31], [2.8, 1.64, 16.43], [2.82, 3.25, 6.55], [1.41, 4.06, 7.42], [0.0, 4.87, 8.42], [-0.0, 4.88, 10.39], [2.81, 0.0, 12.39], [2.81, 3.25, 13.35], [1.41, 4.08, 14.31], [1.41, 4.05, 16.43], [-1.4, 4.07, 29.33], [1.41, 4.03, 29.45], [0.02, 1.65, 29.45], [2.78, 1.64, 29.44], [1.4, 2.43, 27.39], [4.22, 2.43, 27.29], [0.0, 4.88, 27.29], [5.63, 0.0, 27.29], [4.22, 0.81, 25.1], [1.41, 0.81, 25.1], [2.81, 3.25, 25.1], [-0.0, 3.25, 25.1], [-1.41, 4.07, 22.96], [1.41, 4.07, 22.94], [-0.01, 1.62, 22.94], [2.82, 1.62, 22.94], [1.41, 2.44, 20.73], [-1.41, 2.45, 20.76], [-0.01, 4.87, 20.76], [-2.81, 4.87, 20.76], [4.22, 0.82, 18.59], [1.41, 0.83, 18.6], [2.8, 3.25, 18.6], [0.01, 3.25, 18.6]], "relaxed_positions_A": [[1.41, 0.81, 6.55], [0.0, 1.62, 7.42], [-1.41, 2.44, 8.42], [4.22, 2.44, 10.39], [-1.41, 2.44, 12.39], [1.41, 0.82, 13.36], [-0.01, 1.62, 14.32], [0.01, 1.63, 16.45], [0.0, 3.25, 6.55], [-1.41, 4.06, 7.42], [-2.81, 4.87, 8.42], [2.82, 4.88, 10.39], [-0.0, 0.0, 12.39], [-0.0, 3.25, 13.36], [-1.41, 4.07, 14.32], [-1.41, 4.07, 16.39], [4.23, 0.81, 6.55], [2.82, 1.62, 7.42], [1.41, 2.44, 8.42], [1.41, 2.44, 10.39], [1.41, 2.44, 12.39], [4.22, 0.81, 13.36], [2.82, 1.62, 14.32], [2.81, 1.63, 16.45], [2.82, 3.25, 6.55], [1.41, 4.06, 7.42], [0.0, 4.87, 8.42], [-0.0, 4.88, 10.39], [2.81, 0.0, 12.39], [2.81, 3.25, 13.36], [1.41, 4.07, 14.32], [1.41, 4.05, 16.45], [-1.4, 4.06, 29.38], [1.42, 4.02, 29.5], [0.03, 1.64, 29.5], [2.78, 1.63, 29.5], [1.41, 2.43, 27.44], [4.22, 2.43, 27.34], [0.01, 4.87, 27.34], [5.63, 0.0, 27.34], [4.23, 0.81, 25.15], [1.41, 0.81, 25.15], [2.82, 3.25, 25.15], [0.0, 3.25, 25.15], [-1.41, 4.07, 22.99], [1.41, 4.07, 22.98], [-0.0, 1.62, 22.98], [2.82, 1.62, 22.98], [1.41, 2.44, 20.78], [-1.4, 2.44, 20.79], [0.0, 4.87, 20.79], [-2.81, 4.88, 20.78], [4.22, 0.82, 18.63], [1.41, 0.85, 18.64], [2.79, 3.23, 18.64], [0.03, 3.23, 18.63]], "largest_force_eV_per_A": 0.008}, "run_times": ["structure search with the learned potential PET-MAD and D3 (56 atoms): 154 s on 16 vCPUs (AMD EPYC).", "r²SCAN+rVV10 relaxation of a slab in our DFT code, 3 runs (24 to 56 atoms): 54 to 176 s each on 16 vCPUs (AMD EPYC, Intel Xeon).", "r²SCAN+rVV10 single point of a slab in our DFT code, 3 runs (24 to 56 atoms): 37 to 228 s each on 16 vCPUs (AMD EPYC)."]}